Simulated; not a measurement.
{"formula": "C10H9CuN2O8", "space_group": "P-1", "property": "band gap", "method": {"name": "HSE06, without phonons or spin–orbit coupling, but for the values that name the coupling", "program": "dft", "known_error": ""}, "notes": ["Coordinates of k are in the reciprocal axes of the conventional cell.", "The remaining notes are on the crystal's structure and ground state.", "r²SCAN binds monovalent Cu in oxides too weakly against divalent Cu and the metal, by about 0.1 eV for each Cu atom in our test against measurement. So it makes Cu₂O unstable against CuO and Cu, though the real one is stable."], "structure": {"cell": {"a": 6.457, "b": 9.542, "c": 9.343, "alpha": 96.79, "beta": 107.1, "gamma": 94.92}, "sites": [["N", "2i", 0.028, 0.1634, 0.2014], ["N", "2i", 0.1561, 0.9327, 0.8683], ["H", "2i", 0.0461, 0.3365, 0.8813], ["H", "2i", -0.0087, 0.2658, 0.1988], ["H", "2i", 0.0044, 0.2064, 0.517], ["H", "2i", 0.172, 0.6145, 0.4935], ["H", "2i", 0.2698, 0.571, 0.7902], ["H", "2i", 0.2704, 0.5688, 0.9555], ["H", "2i", 0.3336, 0.7382, 0.5998], ["H", "2i", 0.3272, 0.3854, 0.3432], ["H", "2i", 0.393, 0.9818, 0.6269], ["Cu", "2i", 0.423, 0.8678, 0.9546], ["C", "2i", 0.0765, 0.8844, 0.1874], ["C", "2i", 0.0972, 0.7396, 0.1762], ["C", "2i", 0.1359, 0.071, 0.8771], ["C", "2i", 0.2301, 0.1346, 0.268], ["C", "2i", 0.2598, 0.9853, 0.2599], ["C", "2i", 0.2984, 0.6965, 0.2385], ["C", "2i", 0.3009, 0.2568, 0.6343], ["C", "2i", 0.3064, 0.5399, 0.227], ["C", "2i", 0.4642, 0.9407, 0.3197], ["C", "2i", 0.4845, 0.7965, 0.3093], ["O", "2i", 0.1381, 0.1572, 0.5587], ["O", "2i", 0.1778, 0.7019, 0.5599], ["O", "2i", 0.2356, 0.6256, 0.8725], ["O", "2i", 0.2798, 0.3828, 0.6572], ["O", "2i", 0.2983, 0.1663, 0.9416], ["O", "2i", 0.2984, 0.4667, 0.1088], ["O", "2i", 0.3024, 0.4905, 0.3518], ["O", "2i", 0.3824, 0.2342, 0.334]], "relaxed_in": "r²SCAN+rVV10", "starting_structure": "a measured one from the Crystallography Open Database"}, "values": {"band_gap_eV": 2.18, "gap_type": "direct", "valence_top_at": "zone-boundary point k = (−0.5, 0.5, 0.5)", "conduction_bottom_at": "zone-boundary point k = (−0.5, 0.5, 0.5)", "least_direct_gap_eV": 2.18, "band_gap_with_spin_orbit_eV": 2.17}, "ground_state": {"method": "r²SCAN+rVV10", "program": "dft", "energy_above_hull_meV_per_atom": 172, "band_gap_eV": 0.98, "magnetic_order": "none"}, "notes_on_the_results": {"notes": ["The valence bands are as high at the zone-boundary point k = (0.5, 0, 0), to within 0.01 eV.", "The gap with spin–orbit coupling is HSE06's, less the 0.01 eV that the coupling takes from the gap in r²SCAN on this structure.", "The remaining notes are on the crystal's structure and ground state.", "Its volume ends 7% smaller than in the measured structure from which it began. The calculation leaves out thermal and zero-point expansion."]}, "run_times": {"this_property": ["HSE06 single point with band energies (60 atoms, 24 k-points, bands at 8 k-points): 79 s on 32 vCPUs (Intel Xeon).", "r²SCAN single point, 2 runs (60 atoms): 7 s (24 k-points) and 12 s (72 k-points) on 16 vCPUs (AMD EPYC).", "r²SCAN single point with band energies, 2 runs (60 atoms, 48 k-points): 14 s (bands at 55 k-points) and 59 s (bands at 179 k-points) on 16 vCPUs.", "r²SCAN+SOC single point with band energies (60 atoms, 36 k-points, with a search for the band edges over many further k-points): 76 s on 16 vCPUs (Intel Xeon).", "Together these used 87 vCPU-minutes.", "Of these, the runs added for a study of the band edges with spin–orbit coupling (methods run: r²SCAN, r²SCAN+SOC) used 45 vCPU-minutes.", "A calculation may also rest on runs that weren't added for it."]}}